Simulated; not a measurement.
{"formula": "Zr2TiNi3PdAs4", "space_group": "Pm", "property": "band gap", "method": {"name": "HSE06, without phonons or spin–orbit coupling", "program": "dft", "known_error": "In our tests HSE06 closed several narrow gaps, of up to 0.3 eV, and an optical one of 0.75 eV. A zero can also be false where the real crystal has a lower symmetry."}, "structure": {"cell": {"a": 6.458, "b": 3.791, "c": 7.25, "beta": 90.81}, "sites": [["Zr", "1a", 0, 0, 0], ["Zr", "1a", 0.4948, 0, 0.1479], ["Ti", "1b", 0.5485, 0.5, 0.5159], ["Ni", "1a", 0.4043, 0, 0.7616], ["Ni", "1a", 0.8999, 0, 0.3791], ["Ni", "1b", 0.1795, 0.5, 0.2685], ["Pd", "1b", 0.6682, 0.5, 0.886], ["As", "1a", 0.2633, 0, 0.461], ["As", "1a", 0.7895, 0, 0.6798], ["As", "1b", 0.2756, 0.5, 0.9284], ["As", "1b", 0.7968, 0.5, 0.2225]], "relaxed_in": "r²SCAN", "starting_structure": "a calculated one from the Open Quantum Materials Database"}, "values": {"band_gap_eV": 0.0}, "ground_state": {"method": "r²SCAN", "program": "dft", "energy_above_hull_meV_per_atom": 56, "band_gap_eV": 0.0, "magnetic_order": "none"}, "run_times": {"this_property": ["HSE06 single point with band energies (11 atoms, 105 k-points, bands at 14 k-points): 1.8 min on 16 vCPUs (Intel Xeon)."]}}